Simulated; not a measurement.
{"formula": "KMn5Cl12", "space_group": "P2_1/m", "property": "relaxed structure and formation energy", "method": {"name": "r²SCAN+U+rVV10 (U = 1.7 eV on Mn)", "program": "dft", "known_error": "On oxides and halides with a U in our tests, it missed measured formation enthalpies by 0.03 eV per atom and volumes by 2% on average. Its competing phases and elements may have used any of our builds. Put on one zero, their energies agreed within 0.13 meV per atom in nine of ten, but about one magnetic run in fifty ended in another state."}, "notes": ["A learned potential took the relaxation's first steps, and DFT finished it. No distortion of lower symmetry was looked for, except any that an order of spins or orbitals brings, so the crystal may be unstable against one.", "The hull is built from a list of measured and predicted phases of these elements, in the same method. Most of those were relaxed by a learned potential and then loosely by DFT, which in a few left the potential's cell as it was.", "The energies of the metals with a U, and of O₂, F₂ and Cl₂, each have a shift that is fitted to measured formation enthalpies.", "The states at the Fermi level are averaged over about 0.1 eV.", "A label such as Mn1 counts that element's sites, in the structure's order.", "The formation energy is relative to bcc K, Mn's fitted energy and Cl₂'s fitted energy.", "r²SCAN+U+rVV10 can choose the wrong magnetic order, or give one to a crystal that really has none."], "caution": "Some of these results are doubtful; see the notes after them.", "structure": {"cell": {"a": 6.459, "b": 11.354, "c": 11.949, "beta": 100.04}, "sites": [["K", "2e", 0.2077, 0.25, 0.412], ["Mn", "2e", 0.7436, 0.25, 0.0001], ["Mn", "4f", 0.2486, 0.0833, 0.9986], ["Mn", "4f", 0.2534, 0.5838, 0.5128], ["Cl", "2e", 0.1189, 0.25, 0.1188], ["Cl", "2e", 0.3727, 0.25, 0.8823], ["Cl", "2e", 0.6195, 0.25, 0.3518], ["Cl", "2e", 0.9206, 0.25, 0.5971], ["Cl", "4f", 0.0136, 0.5299, 0.6356], ["Cl", "4f", 0.1233, 0.5848, 0.1145], ["Cl", "4f", 0.3828, 0.5825, 0.8858], ["Cl", "4f", 0.4718, 0.0827, 0.6011]], "relaxed_in": "r²SCAN+U+rVV10 (U = 1.7 eV on Mn)", "before_relaxation": {"source": "a calculated one from the Alexandria database", "space_group": "C2/m", "cell": {"a": 6.558, "b": 11.37, "c": 13.132, "beta": 90.16}, "sites": [["K", "2a", 0, 0, 0], ["Mn", "2d", 0, 0.5, 0.5], ["Mn", "4g", 0, 0.3334, 0], ["Mn", "4h", 0, 0.1665, 0.5], ["Cl", "4i", 0.1653, 0, 0.3965], ["Cl", "4i", 0.4031, 0, 0.8889], ["Cl", "8j", 0.1663, 0.3337, 0.3974], ["Cl", "8j", 0.2034, 0.2017, 0.1108]]}}, "values": {"formation_energy_eV_per_atom": -1.589, "energy_above_hull_meV_per_atom": 47, "band_gap_eV": 0.0, "states_at_fermi_level_per_eV_per_atom": 0.1, "unenhanced_sommerfeld_coefficient_mJ_per_K2_per_mol_of_atoms": 0.23, "density_g_per_cm3": 2.85, "volume_Å3_per_atom": 23.97, "magnetic_order": "ferromagnetic", "kind_of_order_is_decided_in_this_method": false, "net_moment_μB_per_formula_unit": 24.0, "dimensions_of_bonding": 3, "is_polar": false, "nearest_neighbours_Å": {"Mn–Cl": 2.39, "K–Cl": 2.87}, "neighbours": {"K": "7 Cl at 2.87 to 3.45 Å [1 more Cl at 3.74 Å]", "Mn1 and Mn2": "6 Cl at 2.54 to 2.60 Å [MnCl₆ octahedron, angles 85 to 96°]", "Mn3": "6 Cl at 2.39 to 2.59 Å [MnCl₆ octahedron, angles 79 to 104°]", "Cl1": "3 Mn (1 at 2.59 and 2 at 2.60 Å) and 1 K at 3.45 Å", "Cl2, Cl6 and Cl7": "3 Mn at 2.54 to 2.57 Å", "Cl3, Cl4, Cl5 and Cl8": "2 Mn at 2.39 to 2.59 Å (97 to 101° apart) and 1 K at 2.87 to 3.21 Å"}, "shortest_distances_of_other_pairs_Å": {"Mn–Mn": 3.71, "K–Mn": 3.77}, "lowest_mixture_of_other_formulas": [{"formula": "MnCl2", "space_group": "R-3m", "share_of_atoms": 0.75, "formation_energy_eV_per_atom": -1.635, "structure_is_from": "the Materials Project"}, {"formula": "K2MnCl6", "space_group": "Fm-3m", "share_of_atoms": 0.25, "formation_energy_eV_per_atom": -1.639, "structure_is_from": "the Materials Project"}], "energy_above_that_mixture_meV_per_atom": 47}, "notes_on_the_results": {"notes": ["The crystal's relaxation began in space group C2/m with 18 atoms in the primitive cell, and didn't keep that symmetry.", "Through their 6 Cl, Mn1 and Mn2 each share edges with 6 Mn. Through its 6 Cl, Mn3 shares edges with 3 Mn. That count leaves out K.", "Another structure of this formula, one from Alexandria in space group C2/m, lies 2 meV per atom above the crystal, which counts as a tie, and has nearly the same volume.", "The magnetic order is undecided, since the lowest states are too close to rank with confidence.", "Occupations of the d shells' natural orbitals, out of 1 for each spin, with U = 1.7 eV on Mn: Mn1, majority 1.00 × 5 and minority 0.09 × 2, 0.02 × 3; Mn3, majority 1.00 × 3, 0.99, 0.83 and minority 0.15, 0.12, 0.04 × 2, 0.03; Mn2, majority 1.00 × 5 and minority 0.10, 0.09, 0.02 × 3.", "The electrons with a U may settle in several states, and this is the lowest that a search found in this cell.", "Any gap is under 0.05 eV. Its Fermi level lies about 0.3 eV below a gap of about 3.3 eV, with 2 holes between them for every 36 atoms.", "The crystal comes out as a metal with its U, which suits insulators: a U favours moments, and an order of charges or orbitals that would open a gap can be missed."]}, "run_times": {"relaxation_and_ground_state": ["The learned potential PET-OMat, first guess at the structure, which DFT may not use (18 atoms): 11 s on 4 vCPUs (Intel Xeon).", "r²SCAN+U+rVV10 single point, 53 runs (spin-polarised): from 7 s (18 atoms, 24 k-points) to 4.9 min (72 atoms, 60 k-points) on 16 vCPUs, summing to 40 min.", "r²SCAN+U+rVV10 search for the lowest filling of the orbitals (18 atoms, 9 k-points, spin-polarised, light settings): 56 s on 4 vCPUs (AMD EPYC).", "r²SCAN+U+rVV10 search for the lowest filling of the orbitals (72 atoms, 2 k-points, spin-polarised, light settings): 86 s on 16 vCPUs (AMD EPYC).", "r²SCAN+U+rVV10 relaxation, 11 runs (spin-polarised): from 24 s (18 atoms, 108 k-points, 2 steps) to 4.8 min (72 atoms, 24 k-points, 9 steps) on 16 vCPUs, summing to 18 min.", "r²SCAN+U+rVV10 single point with band energies, 2 runs (36 atoms, 126 k-points, spin-polarised): 90 s (bands at 21 k-points) and 3.7 min (bands at 107 k-points) on 16 vCPUs.", "Together these used 17 vCPU-hours."]}}